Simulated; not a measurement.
{"formula": "Sr2BiSnSe5", "space_group": "Cmc2_1", "property": "electric field gradients and quadrupole couplings", "method": {"name": "r²SCAN+rVV10", "program": "dft", "known_error": "In our tests on 74 crystals, 83 quadrupole couplings of various elements lay typically 10% from the measured ones, and within 25% four times in five, though small ones can be far off."}, "notes": ["The gradients are for atoms at rest. Vzz is the tensor's principal value of largest size. A coupling is the size of eQVzz/h, for the isotope's tabulated quadrupole moment Q (Stone, IAEA, INDC(NDS)-0833, 2021, and for Bi arXiv:2503.19488). A site's number counts its element's sites in the structure's order. The gradients are calculated with harder PAW data than usual, which can change the gradients at elements other than Bi by about a tenth.", "Spin–orbit coupling is left out, which can move the gradients at and beside Bi and Sn. In our tests it moved some heavy elements' by next to nothing, and Bi's in Bi₂Se₃ by over half."], "caution": "Some of these results are doubtful; see the notes after them.", "values": {"sites": {"Sr1": {"Vzz_1e21_V_per_m2": 3.02, "asymmetry": 0.93, "isotope": "87Sr", "quadrupole_coupling_size_MHz": 22.3, "highest_NQR_line_MHz": 3.44}, "Sr2": {"Vzz_1e21_V_per_m2": -3.35, "asymmetry": 0.47, "isotope": "87Sr", "quadrupole_coupling_size_MHz": 24.7, "highest_NQR_line_MHz": 4.04}, "Bi": {"Vzz_1e21_V_per_m2": 19.2, "asymmetry": 0.78, "Vzz_axis": "along a", "isotope": "209Bi", "quadrupole_coupling_size_MHz": 195, "highest_NQR_line_MHz": 30.9}, "Sn": {"Vzz_1e21_V_per_m2": -11.8, "asymmetry": 0.91}, "Se1": {"Vzz_1e21_V_per_m2": 28.5, "asymmetry": 0.23}, "Se2": {"Vzz_1e21_V_per_m2": -19.1, "asymmetry": 0.82}, "Se3": {"Vzz_1e21_V_per_m2": 13.4, "asymmetry": 0.54}, "Se4": {"Vzz_1e21_V_per_m2": 21.0, "asymmetry": 0.1}, "Se5": {"Vzz_1e21_V_per_m2": 25.7, "asymmetry": 0.29}}}, "structure": {"cell": {"a": 4.525, "b": 18.393, "c": 12.423}, "sites": [["Sr", "4a", 0, 0.1124, 0], ["Sr", "4a", 0, 0.125, 0.371], ["Bi", "4a", 0, 0.2176, 0.6578], ["Sn", "4a", 0, 0.4437, 0.2301], ["Se", "4a", 0, 0.0443, 0.6284], ["Se", "4a", 0, 0.2828, 0.0071], ["Se", "4a", 0, 0.3121, 0.3218], ["Se", "4a", 0, 0.365, 0.6817], ["Se", "4a", 0, 0.4963, 0.9161]], "relaxed_in": "r²SCAN+rVV10", "starting_structure": "a calculated one from the Alexandria database"}, "ground_state": {"method": "r²SCAN+rVV10", "program": "dft", "energy_above_hull_meV_per_atom": 60, "magnetic_order": "none"}, "notes_on_the_results": {"notes": ["By Löwdin's projections, Bi's p orbital along the axis of Vzz holds 0.74 electrons, and the two across it 0.78 each on average. These counts move charge from anions to cations, so they compare only between sites with like neighbours, and to about 0.03 electron. In our tests an imbalance of under 0.2 electron followed the gradient poorly.", "At Sr1, Sr2, Sn, Se1, Se2, Se3, Se4 and Se5, a coarser mesh of k-points may change the gradient by up to a quarter, or by 0.04 × 10²¹ V/m² where it is small.", "Where the asymmetry is near 1, Vzz's sign and axis say little."]}, "run_times": {"this_property": ["r²SCAN+rVV10 single point with electric field gradients, 2 runs (18 atoms, 800 eV cutoff): 1.9 min (180 k-points) and 2.4 min (432 k-points) on 16 vCPUs.", "r²SCAN+rVV10 single point (18 atoms, 180 k-points): 62 s on 16 vCPUs (Intel Xeon).", "Together these used 84 vCPU-minutes."]}}